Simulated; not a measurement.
{"formula": "C22H22Cl2S2", "space_group": "P-1", "property": "band gap under pressure", "method": {"name": "r²SCAN+rVV10, from cells of slightly less and more volume with the shape and atoms relaxed, at 0 K", "program": "dft", "known_error": "In our tests of r²SCAN on nine mostly stiff crystals without moments, the gap's dE/d ln V was on average 1.0 eV from the measured one and its dE/dP 7 meV per GPa, though a soft crystal's error per GPa can be many times that."}, "notes": ["The remaining notes are on the crystal's structure and ground state.", "In a crystal of molecules, the gap in r²SCAN+rVV10 was typically 35 to 45% narrower than by G₀W₀ in our tests."], "caution": "Some of these results are doubtful; see the notes after them.", "structure": {"cell": {"a": 5.223, "b": 7.706, "c": 11.87, "alpha": 100.67, "beta": 91.72, "gamma": 102.82}, "sites": [["C", "2i", 0.0732, 0.4991, 0.2976], ["C", "2i", 0.0654, 0.3753, 0.7189], ["C", "2i", 0.2332, 0.7203, 0.4593], ["C", "2i", 0.2492, 0.5477, 0.3997], ["C", "2i", 0.3003, 0.9205, 0.101], ["C", "2i", 0.2611, 0.3881, 0.8159], ["C", "2i", 0.3806, 0.8053, 0.563], ["C", "2i", 0.4257, 0.7583, 0.0887], ["C", "2i", 0.387, 0.2264, 0.8073], ["C", "2i", 0.4248, 0.4558, 0.4467], ["C", "2i", 0.4525, 0.2821, 0.3915], ["H", "2i", 0.1656, 0.9123, 0.027], ["H", "2i", 0.1899, 0.9297, 0.1777], ["H", "2i", 0.165, 0.4063, 0.8969], ["H", "2i", 0.2736, 0.632, 0.0787], ["H", "2i", 0.2341, 0.1005, 0.7985], ["H", "2i", 0.3389, 0.2158, 0.3117], ["H", "2i", 0.3628, 0.9383, 0.6062], ["H", "2i", 0.4509, 0.047, 0.1106], ["H", "2i", 0.4148, 0.513, 0.8213], ["H", "2i", 0.5333, 0.7475, 0.0108], ["H", "2i", 0.5054, 0.7857, 0.2705], ["S", "2i", 0.0149, 0.8122, 0.391], ["Cl", "2i", -0.0225, 0.699, 0.8056]], "relaxed_in": "r²SCAN+rVV10", "starting_structure": "a measured one from the Crystallography Open Database"}, "values": {"gap_slope_with_pressure_meV_per_GPa": null, "gap_slope_with_log_volume_eV": null, "least_direct_gap_slope_with_log_volume_eV": null, "hydrostatic_bulk_modulus_GPa": null}, "ground_state": {"method": "r²SCAN+rVV10", "program": "dft", "energy_above_hull_meV_per_atom": 108, "band_gap_eV": 2.65, "magnetic_order": "none"}, "notes_on_the_results": {"notes": ["Under pressure the cell's shape doesn't follow smoothly, so the numbers that follow may be far off, and don't count as results. With 2% less and more volume (steps of 0.02 in ln V), and the shape and atoms relaxed, the pressure changes by +0.27 and −0.23 GPa, which is a bulk modulus of 12.5 GPa. Each 1% of volume changes a by 0.33%, b by 0.21% and c by 0.40%, and the angles too. The r²SCAN+rVV10 gap changes by −23 meV when squeezed and by +22 meV when stretched, so dE/d ln V is 1.12 eV and dE/dP is −89.7 meV per GPa. The least direct gap changes by −19 meV when squeezed and by +18 meV when stretched, so its dE/d ln V is 0.92 eV and its dE/dP is −73.0 meV per GPa."]}, "run_times": {"this_property": ["r²SCAN+rVV10 relaxation in a fixed cell, 11 runs (48 atoms, 105 k-points): from 28 s (3 steps) to 2.7 min (8 steps) on 16 vCPUs, summing to 14 min.", "r²SCAN+rVV10 single point with band energies, 3 runs (48 atoms, 24 k-points): from 23 s (bands at 44 k-points) to 34 s (bands at 32 k-points) on 16 vCPUs (Intel Xeon), summing to 87 s.", "Together these used 4.1 vCPU-hours."]}}